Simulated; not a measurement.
{"formula": "CuAg8", "space_group": "I4/mmm", "property": "orbital make-up of the electronic states", "method": {"name": "r²SCAN, with Löwdin's projections of the states", "program": "our DFT code", "known_error": "In our tests on 61 crystals, our DFT code and VASP agreed within 0.05 eV on a centre and 1 point on a share nine times in ten, but another choice of orbitals often changes a share by 10 to 60% of itself, and typically moves a centre by 0.1 eV, or by 0.3 for an early metal's d and 0.7 for a metal's p."}, "notes": ["Our DFT code projects the states on free atoms' orbitals, made orthogonal by Löwdin's method, and our own script averages over energy, so counts and shares are approximate.", "A shell's centre is the mean energy of the middle 80% of its filled states, over all its element's atoms, and its marks are the means around their 10% and 90% points. Its count includes its share of the bonds, so a formally empty shell has one too.", "Energies are from the Fermi level, and states are counted down to −12 eV. A shell may have gaps between its marks, so its centre is a mean and needn't be a level. Weight in a distant band can pull a mark far out, and the centre too.", "Densities of states are of both spins, and are converged to about 5%, except beside narrow peaks and in dips. Those at the Fermi level are averaged over about 0.1 eV, so beside a steep edge they take in its tail."], "caution": "Some of these results are doubtful; see the notes after them.", "values": {"filled_shells": {"Cu 3d": {"electrons_per_atom": 9.8, "centre_eV": -2.54, "lower_mark_eV": -4.2, "upper_mark_eV": -2.0}, "Ag 4d": {"electrons_per_atom": 9.9, "centre_eV": -4.81, "lower_mark_eV": -6.2, "upper_mark_eV": -3.4}}, "states_at_the_fermi_level_per_eV_per_atom": 0.25, "mean_states_per_eV_per_atom_in_ranges_from_the_fermi_level": {"−1.5 to 0 eV": 0.25, "−0.3 to 0 eV": 0.26, "0 to 0.3 eV": 0.27, "0 to 1.5 eV": 0.26}, "shares_at_the_fermi_level_percent": {"Ag 4d": 13, "Cu 3d": 3, "the rest": 84}, "states_at_the_fermi_level_per_eV_per_atom_of_its_element": {"Cu 3d": 0.072, "Ag 4d": 0.038}}, "structure": {"cell": {"a": 2.901, "c": 35.627}, "sites": [["Cu", "2a", 0, 0, 0], ["Ag", "4e", 0, 0, 0.1059], ["Ag", "4e", 0, 0, 0.2212], ["Ag", "4e", 0, 0, 0.3365], ["Ag", "4e", 0, 0, 0.4519]], "relaxed_in": "r²SCAN", "starting_structure": "a calculated one from the Open Quantum Materials Database"}, "ground_state": {"method": "r²SCAN", "program": "our DFT code", "energy_above_hull_meV_per_atom": 30, "magnetic_order": "none"}, "notes_on_the_results": {"notes": ["Within 1.5 eV of the Fermi level the density of states, per eV and atom and averaged over about 0.1 eV, is highest (0.27) at −0.05 eV. Within 1.5 eV of the Fermi level it is lowest (0.24) at −0.30 eV.", "The rest of the states lies in shells that aren't named, such as most elements' outer s, or in no orbital, as between the atoms. At the Fermi level it is so large that the named shells are a poor description. Most metals' empty p shells aren't projected on, so their neighbours' counts and shares take in part of that weight."]}, "run_times": {"this_property": ["Our DFT code, r²SCAN single point with density of states (9 atoms, 12×12×12 k-mesh, 23×23×23 k-mesh for the density of states): 57 s on 16 vCPUs (AMD EPYC)."]}}